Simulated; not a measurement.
{"formula": "FePdOTe", "space_group": "P4/nmm", "property": "lattice thermal conductivity", "of": {"temperature_K": 300}, "method": {"name": "the phonons' Boltzmann equation with three-phonon, four-phonon and isotope scattering but none by electrons or spins, and wave-like tunnelling between branches, on forces from r²SCAN", "program": "The DFT code, phono3py 4.13 and FourPhonon 1.3, with our own scripts for the force constants", "known_error": "In our test on six metals, against the lattice's part in published calculations that have the electrons' scattering, three came within 15% and three were about 2 to 4 times too high, and four carbides and nitrides that we checked for their high values were 4 to 9 times too high."}, "notes": ["The crystal is taken as perfectly ordered, and any mixing of its elements on one kind of site, as in a solid solution, would usually lower the conductivity, and greatly if their masses differ widely.", "The conductivity is a mean over directions, for the perfect lattice as it is at 0 K, whether or not that survives to this temperature.", "The force constants were fitted to the forces in 48 randomly displaced supercells, without the long-range forces of Born charges, which need a gap.", "In r²SCAN the crystal has no gap, or one of under 0.1 eV. Heat that electrons carry, which is most of a good metal's, is left out, and so is their scattering of phonons. In our test, InAs, InSb and black phosphorus, whose calculated gaps are under 0.1 eV, came within 13% of their measured conductivities. Cu, TiC and θ-TaN came within 15% of the lattice's part in published calculations that have that scattering, but W was 4 times as high. Al was about 2 to 3.5 times as high as published even without it. TiN, HfN, TaC and NbC, which were checked for their high values, were 4 to 9 times as high as published lattice parts.", "The strongest bonds set the cubic forces' share, which says little of a loosely held atom.", "The carriers' medians are weighted by the heat that each mode carries, and that of the free path needn't be the product of the other two. These medians follow whichever modes still carry the heat, so more scattering can raise them.", "The carriers' speed along a direction is only its part that way, and the figures that name no direction are of the mean.", "Branches are counted from the lowest at each wavevector.", "The phonons' mesh has 1,575 wavevectors, and a listed mode's share of the heat is that of all its equivalent wavevectors together. The modes nearest Γ also stand for the longer waves that the mesh misses, so their shares, and those of the lowest frequencies, depend on the mesh. The four-phonon rates are sampled at random, so the lifetime and share of a mode that is scattered mostly that way can be far off.", "Tunnelling between branches is in the conductivity, and is left out of the shares of the heat and of the medians.", "The heat capacity and the diffusivity too are the vibrations' alone.", "The supercells' electrons are smeared by 0.2 eV, which weakens any anomaly that comes from the Fermi surface.", "Wavevectors q are in the reciprocal axes of the conventional cell.", "The values leave out spin–orbit coupling.", "The remaining notes are on the crystal's structure and ground state.", "r²SCAN can give a metal moments that are too large, or that the real one lacks, and can choose the wrong order."], "caution": "Some of these results are doubtful; see the notes after them.", "values": {"conductivity_W_per_m_K": 3.3, "conductivity_by_axis_W_per_m_K": {"a": 4.3, "b": 4.3, "c": 1.3}, "isotopically_pure_conductivity_W_per_m_K": 3.3, "conductivity_in_100_nm_grains_W_per_m_K": 3.0, "conductivity_by_axis_within_one_100_nm_grain_W_per_m_K": {"a": 4.0, "b": 4.0, "c": 1.0}, "frequency_below_which_heat_is_carried_in_100_nm_grains_cm-1": {"50%": 80, "90%": 264}, "percent_of_heat_by_the_lowest_three_branches_in_100_nm_grains": 32, "lattice_thermal_diffusivity_mm2_per_s": 1.5, "isochoric_heat_capacity_MJ_per_m3_K": 2.23, "heat_carriers": {"median_free_path_nm": 5.9, "median_speed_km_per_s": 2.5, "median_lifetime_ps": 2.3, "percent_of_heat_capacity_that_carries_half_the_heat": 6.0}, "heat_carriers_along_the_best_direction": {"median_speed_km_per_s": 2.1, "median_lifetime_ps": 2.0, "percent_of_heat_capacity_that_carries_half_the_heat": 5.0}, "heat_carriers_along_the_worst_direction": {"median_speed_km_per_s": 2.2, "median_lifetime_ps": 11, "percent_of_heat_capacity_that_carries_half_the_heat": 0.22}, "frequency_below_which_heat_is_carried_cm-1": {"50%": 71, "90%": 259}, "percent_of_heat_by_frequency_cm-1": {"0 to 50": 33, "50 to 100": 32, "100 to 150": 13, "150 to 200": 5, "200 to 250": 6, "250 to 300": 5, "300 to 350": 1, "350 to 400": 2, "over 400": 4}, "percent_of_heat_by_branch": {"1": 14, "2": 11, "3": 11, "4": 6, "5": 9, "6": 6, "7 to 24": 42}, "modes_that_carry_the_most_heat": [{"branch": 1, "at": "q = (1/15, 0, 1/7)", "equivalent_wavevectors": 8, "frequency_cm-1": 19, "speed_km_per_s": 2.8, "lifetime_ps": 24, "percent_of_heat": 1.5}, {"branch": 2, "at": "q = (1/15, 1/15, 1/7)", "equivalent_wavevectors": 8, "frequency_cm-1": 20, "speed_km_per_s": 3.0, "lifetime_ps": 19, "percent_of_heat": 1.3}, {"branch": 3, "at": "q = (1/15, 0, 1/7)", "equivalent_wavevectors": 8, "frequency_cm-1": 27, "speed_km_per_s": 3.8, "lifetime_ps": 11, "percent_of_heat": 1.2}, {"branch": 1, "at": "q = (2/15, 1/15, 1/7)", "equivalent_wavevectors": 16, "frequency_cm-1": 22, "speed_km_per_s": 2.5, "lifetime_ps": 14, "percent_of_heat": 1.1}, {"branch": 2, "at": "q = (1/15, 0, 2/7)", "equivalent_wavevectors": 8, "frequency_cm-1": 26, "speed_km_per_s": 3.4, "lifetime_ps": 14, "percent_of_heat": 1.1}, {"branch": 3, "at": "q = (1/15, 0, 0)", "equivalent_wavevectors": 4, "frequency_cm-1": 26, "speed_km_per_s": 4.2, "lifetime_ps": 11, "percent_of_heat": 0.9}, {"branch": 2, "at": "q = (1/15, 0, 3/7)", "equivalent_wavevectors": 8, "frequency_cm-1": 29, "speed_km_per_s": 3.5, "lifetime_ps": 13, "percent_of_heat": 0.9}, {"branch": 2, "at": "q = (1/15, 0, 1/7)", "equivalent_wavevectors": 8, "frequency_cm-1": 20, "speed_km_per_s": 3.1, "lifetime_ps": 11, "percent_of_heat": 0.8}], "heat_capacity_weighted_anharmonic_linewidth_percent_of_frequency": 4.0, "cubic_forces_at_classical_thermal_displacements_percent_of_harmonic": 26, "four_phonon_percent_of_heat_carrying_phonons_scattering": 15, "tunnelling_percent_of_conductivity": 5}, "structure": {"origin_choice": 2, "cell": {"a": 3.864, "c": 9.054}, "sites": [["Fe", "2c", 0.25, 0.25, 0.0644], ["Pd", "2c", 0.25, 0.25, 0.3532], ["O", "2a", 0.75, 0.25, 0], ["Te", "2c", 0.25, 0.25, 0.657]], "relaxed_in": "r²SCAN", "starting_structure": "a calculated one from the Open Quantum Materials Database"}, "ground_state": {"method": "r²SCAN", "program": "dft", "energy_above_hull_meV_per_atom": 183, "magnetic_order": "antiferromagnetic"}, "notes_on_the_results": {"notes": ["The forces are those of the antiferromagnetic state that was calculated, at 0 K. Its spins then have less symmetry than the crystal, so the fit averages the force constants over their domains, and misses the harmonic forces by 6.2%. Heat that the spins carry is left out, and so is their scattering of phonons. That scattering would lower the lattice's part, above all where the spins are disordered.", "The conductivity would be 23% higher without four-phonon scattering, and 3% lower in the relaxation-time approximation.", "Our own correction for the longest sound waves, which phono3py's mesh samples poorly, gives 4% of the conductivity.", "The grains' walls are taken to scatter every phonon. The conductivity in grains includes 0.17 W/(m K) of tunnelling, which was calculated again with the walls' scattering added to the modes' widths. The values by axis within one grain include tunnelling.", "Tunnelling isn't calculated again for the mean values without four-phonon scattering and with one isotope of each element, but is held at 0.17 W/(m K).", "By the fitted force constants, the lowest optical mode at Γ is 43 cm⁻¹, moving the atoms mostly perpendicular to c, with 53% of its kinetic energy on Te and 47% on Pd; and the lowest mode of the waves that double the cell, at Z, is 18 cm⁻¹, moving the atoms mostly perpendicular to c, with 58% of its kinetic energy on Te and 42% on Pd. Under 40 cm⁻¹ the fit can be off by tens of cm⁻¹, and can hide a weak instability. A mode can be low because its atoms are heavy, so these shares needn't show which atom is held most loosely.", "At 300 K its phonons are strongly damped. Heat then also shifts their frequencies, which is left out, and can change the value by a third or more.", "In its harmonic spectrum, by frozen waves, a mode at Γ or on the zone's boundary is too soft, beside the calculation's noise, to be sure of its frequency or that it's real."]}, "run_times": {"this_property": ["Drawing of randomly displaced supercells: 2 s on 4 vCPUs (Intel Xeon).", "r²SCAN single point, 52 runs (spin-polarised): from 44 s (48 atoms, 24 k-points) to 4.4 min (80 atoms, 36 k-points) on 16 vCPUs (AMD EPYC), summing to 1.8 h.", "phono3py and FourPhonon, phonon Boltzmann transport with three-phonon scattering and randomly sampled four-phonon processes, after a fit of force constants to given forces (8 atoms, 1,575 three-phonon q-points): 3.8 min on 16 vCPUs (AMD EPYC).", "Together these used 30 vCPU-hours."]}}